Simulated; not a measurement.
{"formula": "CsAg2Br2F", "space_group": "P2_1/m", "property": "refractive index and optical absorption", "method": {"name": "r²SCAN+rVV10 by independent particles, moved to HSE06's gap, without excitons, local fields, phonons or spin–orbit coupling", "program": "dft", "known_error": "In our tests on 54 crystals with direct gaps over 1.2 eV, it missed the refractive index measured below the gap by 3% on average, while Abbe numbers were about a quarter too high, and absorption near the edge was often only half the measured."}, "notes": ["The onsets share the error of HSE06's gap. In our tests on 80 compounds of Cu or Ag, HSE06 missed the measured gap by 0.35 eV on average, and was usually too narrow.", "The remaining notes are on the crystal's structure and ground state.", "r²SCAN+rVV10 puts Cu's and Ag's filled d levels too high, so such a compound's gap is typically 1 to 2 eV too narrow, and can close."], "caution": "The crystal's structure or ground state is in some doubt; see the notes after the results.", "values": {"refractive_index_at_long_wavelengths": 1.94, "electronic_permittivity": 3.75, "refractive_index_at_589_nm": 1.99, "refractive_index_at_589_nm_by_polarisation": {"at 38° from a": 1.94, "along b": 1.99, "at 49° from c": 2.04}, "birefringence_at_long_wavelengths": 0.089, "birefringence_at_589_nm": 0.106, "abbe_number": 23, "onset_of_direct_absorption_at_1_per_μm_eV": 3.49, "onset_above_band_gap_eV": 0.76, "onset_of_direct_absorption_at_10_per_μm_eV": 4.5, "direct_absorption_at_589_nm_per_μm": 0, "efficiency_of_an_ideal_solar_cell_0.5_μm_thick_by_direct_absorption_percent": 1.7}, "structure": {"cell": {"a": 6.961, "b": 6.273, "c": 7.018, "beta": 101.04}, "sites": [["Cs", "2e", 0.1727, 0.25, 0.1617], ["Ag", "4f", 0.3155, 0.5128, 0.6563], ["Br", "2e", 0.6477, 0.25, 0.0192], ["Br", "2e", 0.9918, 0.25, 0.6405], ["F", "2e", 0.4719, 0.25, 0.5001]], "relaxed_in": "r²SCAN+rVV10", "starting_structure": "a calculated one from the Alexandria database"}, "ground_state": {"method": "r²SCAN+rVV10", "program": "dft", "energy_above_hull_meV_per_atom": 35, "magnetic_order": "none"}, "notes_on_the_results": {"notes": ["Every transition is moved up by 1.00 eV, which makes the least direct gap 2.83 eV, as in HSE06. The band gap in HSE06 is 2.73 eV, and without phonons nothing is absorbed between the two.", "The transition across r²SCAN+rVV10's least direct gap, at Γ, is forbidden or nearly so: its Kane energy 2|p|²/m is under 0.01 eV. The first transition at that point whose mean Kane energy is 1 eV or more lies 0.89 eV higher.", "Direct absorption that is under 1 per μm, but can still matter in a thick piece, begins at the least direct gap of 2.83 eV.", "Some polarisation reaches 1 per μm at 3.26 eV, and at 3.54 eV all of them do, a spread of 0.28 eV. The first polarisation lies along b and the last nearly perpendicular to the bc plane, 90° apart.", "Up to 10 eV, the mean ε₂, smoothed by 0.1 eV, has a peak of 4.4 at 9.1 eV.", "Sunlight (AM1.5G) offers 3.7 mA/cm² above the band gap of 2.73 eV, of which a film 500 nm thick on a mirror, with no reflection at its front, absorbs 0.8 by direct transitions. With only the radiative loss of a perfect absorber with that gap, a film's efficiency would be 1.7%.", "The remaining notes are on the crystal's structure and ground state.", "The crystal's relaxation moved far from the starting structure."]}, "run_times": {"this_property": ["HSE06 single point with band energies (12 atoms, 36 k-points, bands at 5 k-points): 26 s on 16 vCPUs (Intel Xeon).", "r²SCAN+rVV10 single point with independent-particle optics (12 atoms, 60 k-points, 30-point k-mesh for the optics, 123 bands, k·p interpolation between the k-points): 87 s on 4 vCPUs (Intel Xeon).", "r²SCAN+rVV10 single point with independent-particle optics (12 atoms, 60 k-points, 1 k-point for the optics, 22 empty bands): 52 s on 4 vCPUs (Intel Xeon).", "Together these used 16 vCPU-minutes."]}}